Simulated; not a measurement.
{"formula": "Ag4Si", "space_group": "P-42_1c", "property": "orbital make-up of the electronic states", "method": {"name": "r²SCAN, with Löwdin's projections of the states", "program": "our DFT code", "known_error": "In our tests on 61 crystals, our DFT code and VASP agreed within 0.05 eV on a centre and 1 point on a share nine times in ten, but another choice of orbitals often changes a share by 10 to 60% of itself, and typically moves a centre by 0.1 eV, or by 0.3 for an early metal's d and 0.7 for a metal's p."}, "notes": ["Our DFT code projects the states on free atoms' orbitals, made orthogonal by Löwdin's method, and our own script averages over energy, so counts and shares are approximate.", "A shell's centre is the mean energy of the middle 80% of its filled states, over all its element's atoms, and its marks are the means around their 10% and 90% points. Its count includes its share of the bonds, so a formally empty shell has one too.", "Energies are from the Fermi level, and states are counted down to −12 eV, or −17 for Si 3p. A shell may have gaps between its marks, so its centre is a mean and needn't be a level. Weight in a distant band can pull a mark far out, and the centre too.", "Densities of states are of both spins, and are converged to about 5%, except beside narrow peaks and in dips. Those at the Fermi level are averaged over about 0.1 eV, so beside a steep edge they take in its tail.", "The rest of the states lies in shells that aren't named, such as most elements' outer s, or in no orbital, as between the atoms. Most metals' empty p shells aren't projected on, so their neighbours' counts and shares take in part of that weight."], "values": {"filled_shells": {"Ag 4d": {"electrons_per_atom": 9.8, "centre_eV": -5.1, "lower_mark_eV": -6.4, "upper_mark_eV": -3.9}, "Si 3p": {"electrons_per_atom": 3.6, "centre_eV": -3.45, "lower_mark_eV": -6.8, "upper_mark_eV": -0.6}}, "states_at_the_fermi_level_per_eV_per_atom": 0.082, "mean_states_per_eV_per_atom_in_ranges_from_the_fermi_level": {"−1.5 to 0 eV": 0.3, "−0.3 to 0 eV": 0.13, "0 to 0.3 eV": 0.09, "0 to 1.5 eV": 0.18}, "shares_at_the_fermi_level_percent": {"Si 3p": 50, "Ag 4d": 20, "the rest": 30}, "states_at_the_fermi_level_per_eV_per_atom_of_its_element": {"Ag 4d": 0.021, "Si 3p": 0.2}}, "structure": {"cell": {"a": 5.522, "c": 5.761}, "sites": [["Ag", "8e", 0.1536, 0.2484, 0.3401], ["Si", "2a", 0, 0, 0]], "relaxed_in": "r²SCAN", "starting_structure": "a calculated one from the Alexandria database"}, "ground_state": {"method": "r²SCAN", "program": "our DFT code", "energy_above_hull_meV_per_atom": 107, "magnetic_order": "none"}, "notes_on_the_results": {"notes": ["Within 1.5 eV of the Fermi level the density of states, per eV and atom and averaged over about 0.1 eV, is highest (0.47) at −0.80 eV. It stays above half of that from −1.03 to −0.28 eV. Within 1.5 eV of the Fermi level it is lowest (0.057) at −0.05 eV."]}, "run_times": {"this_property": ["Our DFT code, r²SCAN single point with density of states (10 atoms, 294 k-points, 12×12×12 k-mesh for the density of states): 72 s on 16 vCPUs (Intel Xeon)."]}}